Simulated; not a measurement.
{"formula": "V2CrB2", "space_group": "P4/mbm", "property": "optical response and colour of a metal", "method": {"name": "r²SCAN", "program": "dft", "known_error": "In our tests on 21 metals, its reflectance near 633 nm missed the measured one by 4 percentage points in the median, but by 19 to 28 in copper, TiN and AuAl₂, and in an earlier test by 38 in VN."}, "notes": ["The spectrum is that of independent particles, without local fields or spin–orbit coupling. The free electrons' damping isn't calculated, but taken as 0.1 eV. The transitions between bands are smeared by 0.1 eV, and their lifetimes, which would smooth peaks and dips, are left out.", "A reflectance is a flat surface's at normal incidence, and the colour is that of its mirror reflection in daylight. They and ε are means over polarisations. The film is free-standing and has that mean ε, and the sunlight is AM1.5G. The sphere is far smaller than the wavelength, and a value for a range is a mean over photon energy.", "These are the figures of the magnetic order that is given, and can change much with that order. The plasma energy and colour can be far off if the moments are false.", "The lowest plasmon is taken as the first energy at which ε₁ rises through zero with an ε₂ under 2, or under 5 if that zero is sharp.", "The remaining notes are on the crystal's structure and ground state.", "r²SCAN puts the magnetic metals Cr, Fe and Co too low in energy beside many of their compounds, so one that has been made can seem unstable, most of all where that element is among its competing phases."], "caution": "The crystal's structure or ground state is in some doubt; see the notes after the results.", "values": {"unscreened_plasma_energy_of_free_electrons_eV": 3.04, "least_unscreened_plasma_energy_over_polarisations_eV": 2.98, "polarisation_of_plasmon_and_onset": "none, as they are those of the mean ε", "lowest_plasmon_eV": null, "interband_onset_eV": null, "reflectance_percent": {"450 nm": 54, "550 nm": 53, "633 nm": 55, "650 nm": 55}, "permittivity_at_633_nm": {"ε1": 4.4, "ε2": 25}, "interband_ε2": {"0.5 eV": 60, "0.75 eV": 57, "1 eV": 52, "1.25 eV": 41, "1.5 eV": 31, "2 eV": 25, "3 eV": 23, "5 eV": 11}, "colour_CIELAB": {"L*": 78, "a*": 2, "b*": 0, "C*": 2}, "sunlight_absorbed_by_an_opaque_piece_percent": 41, "daylight_through_a_10_nm_film_percent": 18, "width_of_hyperbolic_range_eV": 0.0, "absorption_of_a_small_sphere_in_water_um2_per_um3": {"400 to 700 nm": 10, "700 to 1350 nm": 3.9}, "mean_interband_ε2_from_800_to_2500_nm": 48}, "structure": {"cell": {"a": 5.618, "c": 2.991}, "sites": [["V", "4g", 0.1786, 0.6786, 0], ["Cr", "2b", 0, 0, 0.5], ["B", "4h", 0.3872, 0.8872, 0.5]], "relaxed_in": "r²SCAN", "starting_structure": "a calculated one from the Alexandria database"}, "ground_state": {"method": "r²SCAN", "program": "dft", "energy_above_hull_meV_per_atom": 20, "magnetic_order": "ferrimagnetic"}, "notes_on_the_results": {"notes": ["The free electrons' plasma energy is 3.04 eV (3.0 across c and 3.1 along c). The mean ε₁ first rises through zero at 0.37 eV, but with an ε₂ of 77 that is too damped to count as a plasmon. The mean ε has no plasmon up to 24 eV.", "The mean ε₂ of the transitions between bands is already over 1 at 0.3 eV, the lowest energy that is looked at, so no onset is given.", "At 633 nm, depending on the polarisation, it reflects 56% across c and 53% along c, a contrast of 3 points.", "The absorption of a small sphere of it in water has no strong, clear peak between 0.5 and 5 eV, but rises to 47 μm² per μm³ by 5 eV. The sphere's plasmon needs ε₁ near −3.5 and a small ε₂.", "From 3.04 eV to 3.54 eV, ε₁ is negative for one polarisation and positive for another, and that is the widest of several such stretches. But to count as hyperbolic it has to be larger in size than ε₂ in both, and no such range is 0.05 eV wide. Within that stretch it comes nearest at 3.48 eV, where ε is −2.3 + 19i across c and 2.7 + 23i along c.", "The remaining notes are on the crystal's structure and ground state.", "DFT often gives a metal weak moments that the real one lacks, so this one's may not be real."]}, "run_times": {"this_property": ["r²SCAN single point with independent-particle optics (10 atoms, 980 k-points, 490-point k-mesh for the optics, 113 bands, k·p interpolation between the k-points, spin-polarised): 1.8 min on 4 vCPUs (AMD EPYC)."]}}